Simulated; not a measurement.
{"formula": "ZnNiVO4", "space_group": "C222_1", "property": "band gap", "method": {"name": "HSE06, without phonons or spin–orbit coupling", "program": "dft", "known_error": "In our tests on 44 magnetic insulators of 3d metals, HSE06 missed the measured gap, mostly an edge of absorption, by 0.7 eV on average, and was usually too wide."}, "notes": ["Whether the gap is direct is judged in the zone of the magnetic cell, which is twice as large as the crystal's primitive cell and folds its bands.", "Excitations within a partly filled d shell can absorb light far below this gap.", "The remaining notes are on the crystal's structure and ground state.", "r²SCAN+U can choose the wrong magnetic order, or give one to a crystal that really has none."], "values": {"band_gap_eV": 2.94, "gap_type": "direct", "least_direct_gap_eV": 2.94, "sizes_of_the_largest_moments_within_atomic_spheres_μB": {"Ni": 1.69, "V": 0.79}}, "structure": {"cell": {"a": 8.218, "b": 8.427, "c": 8.386}, "sites": [["Zn", "4a", 0.2495, 0, 0], ["Zn", "4b", 0, 0.2509, 0.25], ["Ni", "8c", 0.1263, 0.1264, 0.626], ["V", "8c", 0.1287, 0.3704, 0.8773], ["O", "8c", 0.1083, 0.3722, 0.6398], ["O", "8c", 0.122, 0.1441, 0.8691], ["O", "8c", 0.121, 0.3893, 0.1067], ["O", "8c", 0.1475, 0.1172, 0.3753]], "relaxed_in": "r²SCAN+U (U = 2.4 eV on Ni and 1 eV on V)", "starting_structure": "a guess, made by putting other elements into another crystal's structure, and relaxing or resizing it with learned potentials"}, "ground_state": {"method": "r²SCAN+U", "program": "dft", "energy_above_hull_meV_per_atom": 0, "band_gap_eV": 1.33, "magnetic_order": "antiferromagnetic"}, "run_times": {"this_property": ["HSE06 single point with band energies (56 atoms, 8 k-points, bands at 4 k-points, spin-polarised): 64 s on 32 vCPUs (AMD EPYC)."]}}